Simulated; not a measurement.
{"formula": "C8H16Au2N8Zn", "space_group": "C2/m", "property": "large polarons", "method": {"name": "r²SCAN+rVV10, by Fröhlich's model and Feynman's solution of it, from the band masses, the Born charges and the vibrations at Γ, with the response to a field in r²SCAN", "program": "dft", "known_error": "In our tests on six simple semiconductors and halides, the electrons' coupling lay within 20% of the value that follows from measurements in five (listed by Devreese, arXiv:cond-mat/0004497) and was half of it in CuCl (whose measured phonon we took from memory), and holes, edges of d or f bands and compounds of Pb, Bi or Po weren't tested."}, "notes": ["Spin–orbit coupling is left out. Where an edge is made of the levels of Au, other than s levels, it can change that carrier's mass severalfold, and the other values change with the mass.", "Masses are in electron masses, at the polar phonons' energy from each band edge, and α is the Fröhlich coupling. The model leaves out short-range forces, which can trap a carrier whatever its α.", "The remaining notes are on the crystal's structure and ground state.", "The gap in r²SCAN+rVV10 is typically 20 to 30% too narrow, by our tests.", "With spin–orbit coupling a gap in r²SCAN+rVV10 is usually too narrow, so it needn't be nearer the real one than the gap without."], "caution": "Some of these results are doubtful; see the notes after them.", "values": {"electron_frohlich_coupling": null, "electron_polaron_binding_meV": null, "electron_polaron_mass_m_e": null, "hole_frohlich_coupling": null, "hole_polaron_binding_meV": null, "hole_polaron_mass_m_e": null, "mean_longitudinal_polar_phonon_meV": null}, "structure": {"cell": {"a": 10.383, "b": 13.021, "c": 6.194, "beta": 121.41}, "sites": [["Zn", "2a", 0, 0, 0], ["Au", "2b", 0, 0.5, 0], ["Au", "2d", 0, 0.5, 0.5], ["C", "4h", 0, 0.3479, 0.5], ["C", "4i", 0.2842, 0, 0.8949], ["C", "8j", 0.0847, 0.2156, 0.0929], ["N", "4h", 0, 0.2587, 0.5], ["N", "4i", 0.1615, 0, 0.8541], ["N", "8j", 0.1234, 0.1226, 0.2502], ["H", "8j", 0.0913, 0.1328, 0.3788], ["H", "8j", 0.119, 0.2859, 0.206], ["H", "8j", 0.1433, 0.2122, -0.0107], ["H", "8j", 0.2368, 0.1114, 0.3484]], "relaxed_in": "r²SCAN+rVV10", "starting_structure": "a measured one from the Crystallography Open Database"}, "ground_state": {"method": "r²SCAN+rVV10", "program": "dft", "energy_above_hull_meV_per_atom": 156, "magnetic_order": "none"}, "notes_on_the_results": {"notes": ["A polar vibration is so soft that the coupling depends on small errors in the forces. The lowest polar one lies at 38 cm⁻¹, and its kinetic energy is 41% Au, 29% Zn, 15% N and 11% C. Adding (2.5 meV)² to the square of each vibration's energy changes the coupling by more than our limit of 8%.", "ε∞ is 3.28 and ε₀ is 5.47, and 1/ε∞ − 1/ε₀, as a mean over directions, is 0.119. The longitudinal polar modes that screen most lie between 7 and 71 meV. One mean stands for them only roughly. Of all this, only ε∞ counts as a value.", "Electrons, at Γ: the conductivity mass is 0.43, and α uses ⟨√m⟩² = 0.76. Summed over the polar modes, α is 3.27, and with a mean phonon of 18 meV the length √(ħ/2mω) is 16.7 Å. The polaron is bound by 61.8 meV, and its mass is 1.8. With the band's anisotropy, the coupling is taken to add to the polaron's mass as α = 5.14 would in a round band. By direction and band, the masses run from about 0.16 to 6.8 or more, so one mass stands for them only roughly. None of these numbers for the electrons counts as a value, since they rest on that soft vibration.", "Holes, at Γ: the conductivity mass is 0.48, and α uses ⟨√m⟩² = 1.0. Summed over the polar modes, α is 3.81, and with a mean phonon of 18 meV the length √(ħ/2mω) is 14.1 Å. The polaron is bound by 73.8 meV, and its mass is 7.4. With the band's anisotropy, the coupling is taken to add to the polaron's mass as α = 7.09 would in a round band. By direction and band, the masses run from about 0.16 to 13 or more, so one mass stands for them only roughly. The polaron's mass is unsure, since at so strong a coupling it rises steeply with any error in α, and the carrier may trap itself. None of these numbers for the holes counts as a value, since they rest on that soft vibration.", "The remaining notes are on the crystal's structure and ground state.", "Its volume ends 7% smaller than in the measured structure from which it began. The calculation leaves out thermal and zero-point expansion."]}, "run_times": {"this_property": ["r²SCAN+rVV10 finite-difference Γ-point phonons with their ground state (35 atoms, 45 k-points): 6.5 min on 16 vCPUs (Intel Xeon).", "r²SCAN DFPT permittivity and Born charges with their ground state (35 atoms, 45 k-points, 441-point k-mesh for the density and further k-points of its own for the field's response): 6.3 min on 16 vCPUs (Intel Xeon).", "r²SCAN+rVV10 single point with band energies (35 atoms, 24 k-points, bands at 105 k-points): 28 s on 16 vCPUs (Intel Xeon).", "Together these used 3.5 vCPU-hours."]}}